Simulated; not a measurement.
{"formula": "Co2Si3", "space_group": "P-3m1", "property": "Bader charges", "method": {"name": "r²SCAN, with Bader's analysis of the density", "program": "our DFT code", "known_error": "In our tests on over 100 crystals, our DFT code's and VASP's mean charges of an element differed by 0.01 e in the median, and by about 0.3 e at most, in perchlorates, where our DFT code's match a calculation with all the electrons."}, "notes": ["A Bader charge is not an oxidation state: in a salt it's usually smaller, and in an alloy it also counts how the atoms share the space.", "Our own script averages the atoms' charges, and gives any maximum of the density on a bond between two like atoms of a non-metal or metalloid to those atoms.", "Electrons between the atoms, as in an electride, count as an atom's unless the density has a maximum there.", "The remaining notes are on the crystal's structure and ground state.", "r²SCAN puts the magnetic metals Cr, Fe and Co too low in energy beside many of their compounds, so one that has been made can seem unstable, most of all where that element is among its competing phases."], "values": {"mean_charges_e": {"Co": -0.83, "Si": 0.55}, "mean_basin_volumes_Å3": {"Co": 11.9, "Si": 11.3}}, "structure": {"cell": {"a": 3.804, "c": 4.613}, "sites": [["Co", "2d", "1/3", "2/3", 0.1572], ["Si", "1a", 0, 0, 0], ["Si", "2d", "1/3", "2/3", 0.6455]], "relaxed_in": "r²SCAN", "starting_structure": "a calculated one from the Open Quantum Materials Database"}, "ground_state": {"method": "r²SCAN", "program": "our DFT code", "energy_above_hull_meV_per_atom": 60, "magnetic_order": "none"}, "run_times": {"this_property": ["Our DFT code, r²SCAN single point with Bader charges (5 atoms, 1,859 k-points): 22 s on 4 vCPUs (AMD EPYC)."]}}